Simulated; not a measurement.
{"formula": "SrPa4O10", "space_group": "I4/mmm", "property": "optical response and colour of a metal", "method": {"name": "r²SCAN", "program": "dft", "known_error": "In our tests on 21 metals, its reflectance near 633 nm missed the measured one by 4 percentage points in the median, but by 19 to 28 in copper, TiN and AuAl₂, and in an earlier test by 38 in VN."}, "notes": ["The spectrum is that of independent particles, without local fields or spin–orbit coupling. The free electrons' damping isn't calculated, but taken as 0.1 eV. The transitions between bands are smeared by 0.1 eV, and their lifetimes, which would smooth peaks and dips, are left out.", "A reflectance is a flat surface's at normal incidence, and the colour is that of its mirror reflection in daylight. They and ε are means over polarisations. The film is free-standing and has that mean ε, and the sunlight is AM1.5G. The sphere is far smaller than the wavelength, and a value for a range is a mean over photon energy.", "These are the figures of the magnetic order that is given, and can change much with that order. The plasma energy and colour can be far off if the moments are false. Correlation, which makes the electrons of a narrow f band heavier, is left out, so the real plasma energies are probably lower. r²SCAN misplaces the f levels of Pa, so the transitions from or to them are unreliable.", "The lowest plasmon is taken as the first energy at which ε₁ rises through zero with an ε₂ under 2, or under 5 if that zero is sharp. The strongest peak of energy loss can lie far higher. Over 8 eV ε₁ often grazes zero, so the plasmon can be many eV wide, and another zero could have counted. Its energy hasn't been tested against measurement.", "The remaining notes are on the crystal's structure and ground state.", "Few compounds of Pa have been made, so a missing competing phase is likelier than usual.", "A partly filled 5f shell has several states in r²SCAN, and a calculation can end in one that is up to 0.1 eV per atom above the lowest, with another gap and another ranking of the magnetic orders.", "r²SCAN can give a metal moments that are too large, or that the real one lacks, and can choose the wrong order."], "caution": "The crystal's structure or ground state is in some doubt; see the notes after the results.", "structure": {"cell": {"a": 3.843, "c": 27.85}, "sites": [["Sr", "2a", 0, 0, 0], ["Pa", "4e", 0, 0, 0.2001], ["Pa", "4e", 0, 0, 0.4012], ["O", "4d", 0, 0.5, 0.25], ["O", "8g", 0, 0.5, 0.0593], ["O", "8g", 0, 0.5, 0.1535]], "relaxed_in": "r²SCAN", "starting_structure": "a calculated one from the Alexandria database"}, "values": {"unscreened_plasma_energy_of_free_electrons_eV": 1.08, "least_unscreened_plasma_energy_over_polarisations_eV": 0.48, "polarisation_of_plasmon_and_onset": "across c", "lowest_plasmon_eV": 15.51, "interband_onset_eV": null, "reflectance_percent": {"450 nm": 14, "550 nm": 10, "633 nm": 10, "650 nm": 9}, "permittivity_at_633_nm": {"ε1": 3.6, "ε2": 0.47}, "interband_ε2": {"0.5 eV": 25, "0.75 eV": 7.9, "1 eV": 3.5, "1.25 eV": 2.5, "1.5 eV": 0.88, "2 eV": 0.51, "3 eV": 0.14, "5 eV": 4.9}, "colour_CIELAB": {"L*": 39, "a*": 0, "b*": -8, "C*": 8}, "sunlight_absorbed_by_an_opaque_piece_percent": 81, "daylight_through_a_10_nm_film_percent": 94, "width_of_hyperbolic_range_eV": 0.0, "absorption_of_a_small_sphere_in_water_um2_per_um3": {"400 to 700 nm": 1.2, "700 to 1350 nm": 12}, "mean_interband_ε2_from_800_to_2500_nm": 5.7}, "ground_state": {"method": "r²SCAN", "program": "dft", "energy_above_hull_meV_per_atom": 29, "magnetic_order": "ferromagnetic", "kind_of_order_is_decided_in_this_method": false}, "notes_on_the_results": {"notes": ["The free electrons' plasma energy is 1.08 eV (1.3 across c and 0.5 along c). The plasmon is given for light polarised across c, where the crystal conducts best. That polarisation's ε₁ first rises through zero at 0.26 eV, but with an ε₂ of 28 that is too damped to count as a plasmon. The lowest zero that is sharp, or has little loss, is the plasmon at 15.51 eV. By axis, the lowest plasmons are: none under 8 eV (a zero at 0.26 eV is too damped) across c and 1.39 eV (a zero at 1.11 eV is too damped) along c.", "Up to 8 eV, the mean ε₂ of the transitions between bands has local peaks of 0.55 at 2.0 eV and 5.2 at 5.2 eV. For light polarised across c, the ε₂ of the transitions between bands is already over 1 at 0.3 eV, the lowest energy that is looked at, so no onset is given. But it falls under 1 higher up. Counting only energies below 5 eV, it stays there longest from 1.51 eV, and that stretch ends at 3.96 eV. A clear window, in which it stays under 1 just above the plasmon, is looked for only where the plasmon lies under 5 eV.", "Between 0.5 and 5 eV, a small sphere of it in water absorbs with its most prominent peak at 1.03 eV, where its cross-section for each volume is 26 μm² per μm³ and ε is −1.8 + 3.3i for the polarisation that absorbs most. The sphere's plasmon needs ε₁ near −3.5 and a small ε₂.", "From 1.31 eV to 1.39 eV, ε₁ is negative for one polarisation and positive for another. But to count as hyperbolic it has to be larger in size than ε₂ in both, and no such range is 0.05 eV wide. Within that stretch it comes nearest at 1.36 eV, where ε is 0.96 + 2.1i across c and −0.16 + 2.0i along c.", "The remaining notes are on the crystal's structure and ground state.", "Another structure of this formula, one built by analogy with a form of MgPa₄O₁₀, in space group I4/m, lies 25 meV per atom below the crystal.", "The ground state's moments on protactinium are the spins alone, without the orbital moments that spin–orbit coupling brings. The real moments on protactinium, and their order, may be quite different, or they may vanish.", "The magnetic order is undecided, since the lowest states are too close to rank with confidence.", "The ground state's Fermi level lies about 0.5 eV above a gap of about 2.3 eV, with 2 electrons between them for every 15 atoms. r²SCAN puts the filled 5f levels of protactinium too high and the empty ones too low, which can close a gap, and then makes its magnetic order unreliable. Such salts are usually insulators, so the real crystal may well have a gap.", "Spin–orbit coupling takes the ground state's density of states at the Fermi level from 0.34 to 0.66 per eV per atom. So large a change may come from a sharp peak, and is then unreliable.", "Spin–orbit coupling takes the ground state's largest spin moment from 0.54 to 0.35 μB."]}, "run_times": {"this_property": ["r²SCAN single point with independent-particle optics (15 atoms, 484 k-points, 117 empty bands, k·p interpolation between the k-points, spin-polarised): 47 min on 16 vCPUs (Intel Xeon)."]}}